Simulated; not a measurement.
{"formula": "Tl6SeI4", "space_group": "P4/mnc", "property": "relaxed structure and ground state", "method": {"name": "vdW-DF2", "program": "VASP 6.6.1", "in_general": "The crystal is relaxed with density functional theory in VASP, a plane-wave PAW code, using vdW-DF2, a nonlocal van der Waals functional, with spin. DFT starts from a learned potential's guess (PET-MAD or PET-OMat) where that lies near the starting structure, and from the starting structure too where the guess goes far. A few collinear magnetic orders are tried wherever a moment survives, and the relaxation keeps the starting symmetry unless such an order lowers it. All this is at 0 K, for perfectly ordered crystals, without zero-point energy, spin–orbit coupling or a Hubbard U. VASP gives the energies, forces and stresses, and our own optimiser moves the atoms and the cell, with the stress corrected for the finite cutoff.", "caveats": ["Spin–orbit coupling, which is left out, may narrow this gap. In our tests on 202 insulators with thallium, pooled over methods from PBE and r²SCAN to hybrids and G₀W₀, it took 0.15 eV off the gap in the median, and up to 1.0."]}, "structure": {"cell": {"a": 9.737, "c": 10.197}, "sites": [["Tl", "4e", 0, 0, 0.302], ["Tl", "8h", 0.1054, 0.3121, 0], ["Se", "2a", 0, 0, 0], ["I", "8g", 0.1649, 0.6649, 0.25]], "relaxed_in": "vdW-DF2", "starting_structure": "a measured one from the Crystallography Open Database", "before_relaxation": {"space_group": "P4/mnc", "cell": {"a": 9.178, "c": 9.675}, "sites": [["Tl", "4e", 0, 0, 0.3054], ["Tl", "8h", 0.1095, 0.317, 0], ["Se", "2a", 0, 0, 0], ["I", "8g", 0.163, 0.663, 0.25]]}}, "values": {"volume_Å3_per_atom": 43.94, "density_g_per_cm3": 6.23, "formation_energy_eV_per_atom": -0.695, "band_gap_eV": 1.64, "least_direct_gap_eV": 1.64, "magnetic_order": "none"}, "measured": ["Measured at an unlisted temperature: a = 9.178 Å and c = 9.675 Å (Johnsen et al., Journal of the American Chemical Society, 2011; COD 4106340). The relaxed volume is 18.6% larger. In the measured cell, the relaxed fractional coordinates put every atom within 0.06 Å of its measured place."], "notes_on_the_results": {"notes": ["Relaxed Tl₆SeI₄: space group P4/mnc, 22 atoms in the primitive cell, 43.94 Å³ per atom, 6.23 g/cm³", "Neighbours: Tl1 has 1 Se at 3.08 Å and 4 I at 3.67 Å. Tl2 has 1 Se at 3.21 Å, 6 I (2 at 3.67, 2 at 3.68 and 2 at 4.32 Å) and 1 Tl at 4.19 Å. Se has 6 Tl (2 at 3.08 and 4 at 3.21 Å). I has 8 Tl (4 at 3.67, 2 at 3.68 and 2 at 4.32 Å).", "Formation energy: −0.695 eV per atom, from hcp Tl (space group P6_3/mmc), trigonal Se (space group P3_121) and solid I₂ (space group Cmce).", "Magnetism: no moments survive from a start with parallel spins.", "Band gap (vdW-DF2): 1.64 eV, direct, at Γ. Spin–orbit coupling, which is left out, may narrow this gap. In our tests on 202 insulators with thallium, pooled over methods from PBE and r²SCAN to hybrids and G₀W₀, it took 0.15 eV off the gap in the median, and up to 1.0."]}, "run_times": {"this_calculation": ["VASP, vdW-DF2 single point (22 atoms, 8 k-points, spin-polarised, light settings): 1.9 min on 32 vCPUs (AMD EPYC).", "The learned potential PET-OMat, finite-difference Hessian to precondition DFT's relaxation, 2 runs (22 atoms): 11 to 12 s each on 4 vCPUs (AMD EPYC).", "VASP, vdW-DF2 relaxation, 2 runs (22 atoms): 8.2 min (3×3×3 k-mesh, 4 steps) and 8.9 min (8 k-points, 5 steps) on 32 vCPUs (AMD EPYC).", "VASP, vdW-DF2 single point with band energies (22 atoms, 3×3×3 k-mesh, bands at 33 k-points): 10 min on 32 vCPUs (AMD EPYC).", "Together these used 16 vCPU-hours."]}}